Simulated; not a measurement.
{"formula": "Sr2CaBi2", "space_group": "P-3m1", "property": "phonon spectrum", "method": {"name": "harmonic phonons by finite displacements in r²SCAN+rVV10", "program": "The DFT code for the forces and phonopy 4.13 for the interpolation, with our own scripts for the force constants and sums", "known_error": "In our tests of r²SCAN on insulators without moments, the highest optical frequency at Γ, without any longitudinal shift, was typically 1.3% from the measured one (91 crystals) and the entropy at 298 K 1.2% (62), with nine in ten within about 6 and 4%, but one soft polar mode was 30% too low."}, "notes": ["The force constants are from frozen waves at 4 distinct wavevectors, on a superlattice that is at least 11 Å across.", "The LO–TO splitting is from Born charges and ε∞ found by perturbation theory with r²SCAN.", "The optical frequencies at Γ are without the shift of the longitudinal modes.", "The sums over the modes are given whether or not the crystal survives to each temperature, and leave out anharmonicity and thermal expansion.", "An instability between the calculated wavevectors could be missed, as could a weak one to a uniform strain.", "The Debye temperature is that of a Debye spectrum with the same mean frequency, and can lie far from the usual one, which rests on the sound waves.", "The dispersion's lines are in the reciprocal axes of the conventional cell, and run from Γ up to the wave that doubles the primitive cell. A point with * is interpolated, which is least sure for the lowest branches, and can make a real mode imaginary. At ζ = 0 the longitudinal modes have their shift for that direction.", "The vibrations are calculated without spin–orbit coupling, which can shift them with such heavy atoms.", "The remaining notes are on the crystal's structure and ground state.", "The ground state's two gaps alone don't show whether spin–orbit coupling has inverted the bands.", "Without spin–orbit coupling, the gap in r²SCAN+rVV10 of a compound of Pb, Bi or Po can be far wider than the real one, as it is in PbTe and Bi₂Te₃.", "With spin–orbit coupling a gap in r²SCAN+rVV10 is usually too narrow, unless the bands are inverted, so it needn't be nearer the real one than the gap without."], "values": {"has_imaginary_modes": false, "highest_frequency_cm-1": 169, "optical_frequencies_at_gamma_cm-1": [57, 57, 64, 91, 105, 115, 115, 129, 129, 130, 130, 140], "highest_longitudinal_frequency_at_gamma_cm-1": 153, "frequencies_at_zone_boundary_cm-1": {"A": [34, 34, 47, 47, 56, 62, 100, 106, 117, 117, 125, 125, 134, 134, 141], "M": [34, 47, 52, 59, 68, 73, 75, 98, 101, 103, 122, 125, 133, 145, 162], "L": [39, 46, 52, 57, 67, 83, 86, 89, 95, 96, 128, 128, 131, 140, 169]}, "dispersion_cm-1": {"(ζ, 0, 0)": {"ζ = 0": [0, 0, 0, 57, 57, 64, 91, 105, 115, 129, 129, 130, 130, 140, 153], "ζ = 1/8*": [12, 16, 27, 57, 59, 63, 92, 101, 113, 121, 125, 132, 136, 142, 154], "ζ = 1/4*": [23, 30, 48, 58, 62, 64, 90, 95, 106, 112, 123, 132, 137, 141, 158], "ζ = 3/8*": [31, 41, 54, 59, 67, 69, 78, 99, 101, 106, 123, 128, 133, 144, 161], "ζ = 1/2": [34, 47, 52, 59, 68, 73, 75, 98, 101, 103, 122, 125, 133, 145, 162]}, "(ζ, ζ, 0)": {"ζ = 0": [0, 0, 0, 57, 57, 64, 91, 105, 115, 129, 129, 130, 130, 140, 153], "ζ = 1/6*": [21, 36, 52, 61, 62, 64, 87, 94, 102, 114, 122, 132, 133, 151, 152], "ζ = 1/4*": [26, 46, 54, 64, 64, 71, 78, 88, 98, 114, 122, 131, 136, 148, 153], "ζ = 1/3*": [26, 50, 50, 65, 65, 68, 82, 82, 97, 119, 119, 133, 143, 143, 150], "ζ = 1/2": [34, 47, 52, 59, 68, 73, 75, 98, 101, 103, 122, 125, 133, 145, 162]}, "(0, 0, ζ)": {"ζ = 0": [0, 0, 0, 57, 57, 64, 105, 115, 115, 119, 129, 129, 130, 130, 140], "ζ = 1/8*": [11, 11, 16, 56, 56, 65, 104, 116, 116, 117, 128, 128, 131, 131, 140], "ζ = 1/4*": [21, 21, 32, 53, 53, 67, 100, 114, 116, 116, 126, 126, 133, 133, 140], "ζ = 3/8*": [30, 30, 46, 50, 50, 66, 99, 109, 116, 116, 125, 125, 134, 134, 141], "ζ = 1/2": [34, 34, 47, 47, 56, 62, 100, 106, 117, 117, 125, 125, 134, 134, 141]}}, "density_of_states": {"bin_width_cm-1": 10, "percent_of_modes": [0, 1, 3, 5, 6, 11, 9, 7, 7, 8, 6, 6, 8, 9, 7, 5, 2]}, "mean_frequency_cm-1": 93, "mean_frequency_by_element_cm-1": {"Sr": 104, "Ca": 120, "Bi": 68}, "debye_temperature_of_the_mean_frequency_K": 178, "widest_gap_cm-1": 0, "zero_point_energy_meV_per_atom": 17.3, "vibrational_free_energy_meV_per_atom": {"50 K": 15, "100 K": 7, "200 K": -25, "298 K": -69, "600 K": -249, "1000 K": -548}, "vibrational_entropy_J_per_K_mol_atoms": {"50 K": 9.8, "100 K": 22.4, "200 K": 38.2, "298 K": 47.9, "600 K": 65.1, "1000 K": 77.8}, "isochoric_heat_capacity_J_per_K_mol_atoms": {"50 K": 14.4, "100 K": 21.2, "200 K": 23.9, "298 K": 24.5, "600 K": 24.8, "1000 K": 24.9}, "isochoric_specific_heat_at_298_K_J_per_g_K": 0.193, "mean_on_site_force_constant_N_per_m": {"Sr": 62, "Ca": 37, "Bi": 68}, "rms_displacement_along_one_axis_at_298_K_Å": {"Sr": 0.131, "Ca": 0.147, "Bi": 0.12}, "rms_displacement_along_one_axis_at_0_K_Å": {"Sr": 0.048, "Ca": 0.063, "Bi": 0.038}, "rms_displacement_by_axis_at_298_K_Å": {"Sr": {"c": 0.141, "perpendicular to c": 0.126}, "Ca": {"c": 0.143, "perpendicular to c": 0.148}, "Bi": {"c": 0.122, "perpendicular to c": 0.12}}}, "structure": {"cell": {"a": 5.554, "c": 7.14}, "sites": [["Sr", "2d", "1/3", "2/3", 0.3107], ["Ca", "1a", 0, 0, 0], ["Bi", "2d", "1/3", "2/3", 0.7955]], "relaxed_in": "r²SCAN+rVV10", "starting_structure": "a guess, made by putting other elements into another crystal's structure, and relaxing or resizing it with learned potentials"}, "ground_state": {"method": "r²SCAN+rVV10", "program": "dft", "energy_above_hull_meV_per_atom": 64, "magnetic_order": "none"}, "notes_on_the_results": {"notes": ["The zone's boundary is listed only where a wave doubles the cell. The softest mode there has 72% of its kinetic energy on Bi and 21% on Sr, and moves the atoms mostly perpendicular to c.", "The spectrum has no gap wider than 6 cm⁻¹."]}, "run_times": {"this_property": ["r²SCAN+rVV10 single point (5 atoms, 288 k-points): 12 s on 4 vCPUs (Intel Xeon).", "r²SCAN+rVV10 single point, 21 runs: from 7 s (5 atoms, 288 k-points) to 26 s (10 atoms, 144 k-points) on 16 vCPUs, summing to 4.8 min.", "r²SCAN DFPT permittivity and Born charges with their ground state (5 atoms, 288 k-points, further k-points of its own for the field's response): 22 s on 16 vCPUs (AMD EPYC).", "phonopy, phonon spectrum and thermal properties from given force constants (5 atoms): 1 s on 4 vCPUs (Intel Xeon).", "phonopy, phonon density of states from given force constants (5 atoms): 1 s on 4 vCPUs (Intel Xeon).", "phonopy, phonon dispersion from given force constants (5 atoms): 1 s on 4 vCPUs (Intel Xeon).", "Together these used 84 vCPU-minutes."]}}